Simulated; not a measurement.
{"formula": "Ba4AgAuO6", "space_group": "Cmcm", "property": "point defect", "of": {"defect": "Ba on Au's site"}, "method": {"name": "DD-RSH-CAM supercell at one k-point, with the atoms held where r²SCAN left them after a search in PBEsol, and corrected for its size", "program": "VASP 6.6.1, with our DFT code for the band gap and the permittivities, and pydefect 0.10.1 for the correction"}, "notes": ["Charges from +3 to −1 were calculated, in a supercell of 72 atoms whose images lie 10.9 Å apart. There, at one mean-value k-point, away from Γ, VASP relaxed 15 defect structures with PBEsol, and then, with r²SCAN, the best at each charge that the defect held. A relaxation stops, often at its first step in the second functional, once it is predicted to gain under 4 meV more in the first or 8 meV in the second, and that gain is counted. One that runs out of steps may have up to 50 meV left. The size correction (after Kumagai and Oba) uses a static permittivity of 12 to 20 by axis.", "VASP then ran DD-RSH-CAM on four of the defect's structures and on the perfect cell, with the atoms held. Those are the states that were stable in r²SCAN or might become so, and the hybrid hasn't tested any other charge. The valence-band top is the perfect cell's highest level, moved by r²SCAN's step from its k-point to the true top, and the gap of 3.9 eV is DD-RSH-CAM's by our DFT code. These values leave out spin–orbit coupling, which hardly changes the ground state's gap. DD-RSH-CAM's share of exact exchange falls from 100% at short range to 20% at long range, which is the inverse of the crystal's electronic permittivity, and is half way between at 0.4 Å. Where a band edge is made of d levels whose shell isn't full, DD-RSH-CAM's gap can be far too wide: by 1 to 3 eV in the monoxides from MnO to NiO (Liu et al., 2020, J. Phys.: Condens. Matter 32, 015502). In our tests it is 0.7 eV too wide in TiO₂, whose shell is empty, and in LiCoO₂, whose cobalt has no moment, it is 6.5 eV where HSE06 gives 4.2.", "Only the nearest neighbours are listed, so longer bonds may be left out.", "The remaining notes are on the crystal's structure and ground state.", "r²SCAN puts Cu's and Ag's filled d levels too high, so such a compound's gap is typically 0.8 to 1.5 eV too narrow, and can close."], "caution": "Some of these results are doubtful; see the notes after them.", "structure": {"cell": {"a": 13.258, "b": 5.807, "c": 11.431}, "sites": [["Ag", "4c", 0, 0.4052, 0.25], ["Ba", "8e", 0.3536, 0, 0], ["Ba", "8g", 0.1457, 0.9338, 0.25], ["Au", "4a", 0, 0, 0], ["O", "8e", 0.1538, 0, 0], ["O", "8f", 0, 0.27, 0.6089], ["O", "8g", 0.1598, 0.4022, 0.25]], "relaxed_in": "r²SCAN", "starting_structure": "a measured one from the Crystallography Open Database"}, "values": {"host_band_gap_eV": 3.94, "stable_charges": [0, -1], "transition_levels": [{"charges": "0/-1", "above_valence_band_eV": 1.4, "below_conduction_band_eV": 2.54}]}, "ground_state": {"method": "r²SCAN", "program": "our DFT code", "energy_above_hull_meV_per_atom": 0, "magnetic_order": "none"}, "notes_on_the_results": {"notes": ["As the Fermi level rises through the gap, the defect's charge goes from 0 to −1. (0/−1) lies 1.40 eV above the valence-band top and 2.54 eV below the conduction-band bottom. No positive state was found to be stable in the gap (though the crossing (+1/0) lies only 0.40 eV inside the valence band).", "Counting from the valence-band top, the study from r²SCAN's energies, in HSE06's gap of 3.1 eV, has (+1/0) at 0.26 eV; (0/−1) at 1.09 eV. That puts (+1/0) 2.81 eV and (0/−1) 1.97 eV below HSE06's conduction-band bottom. Not all of that study's levels are settled.", "At a charge of −1, it has 4 O at 2.39 to 2.51 Å, where Au had 4 O at 2.00 to 2.04 Å, and lies 0.8 Å off the site. At a charge of 0, with one unpaired electron and 71% of the atoms' spin on one O and one Ag, it has 4 O at 2.38 to 2.47 Å, where Au had 4 O at 2.00 to 2.04 Å, and lies 0.7 Å off the site.", "In r²SCAN another spin lay about as low at a charge of +1. The hybrid wasn't run with that spin, so such a charge may be more stable than it seems here."], "on_the_method": {"known_error": "This sort of defect wasn't checked systematically, but donors' levels deeper than 0.1 eV were 0.4 eV from measured ones on average, and anion vacancies' 0.2 eV."}}, "run_times": {"this_property": ["Our DFT code, r²SCAN DFPT permittivity and Born charges with their ground state (24 atoms, 40 k-points, further k-points of its own for the field's response): 96 s on 16 vCPUs (Intel Xeon).", "Our DFT code, RPA@r²SCAN dielectric matrix at one q-point with its ground state (24 atoms, 3 k-points, 1,836 empty bands, 150 eV screening cutoff): 40 s on 16 vCPUs (AMD EPYC).", "Our DFT code, DD-RSH-CAM single point (24 atoms, 24 k-points): 2.8 min on 16 vCPUs (Intel Xeon).", "Our DFT code, DD-RSH-CAM's screened stand-in single point with band energies (24 atoms, 24 k-points, bands at 5 k-points): 4.8 min on 16 vCPUs (AMD EPYC).", "Our DFT code, r²SCAN single point (24 atoms, 24 k-points): 23 s on 4 vCPUs (AMD EPYC).", "Our DFT code, HSE06 single point with band energies (24 atoms, 24 k-points, bands at 5 k-points): 4.9 min on 16 vCPUs (AMD EPYC).", "Our DFT code, r²SCAN single point with band energies (24 atoms, 75 k-points, bands at 4 k-points): 11 s on 16 vCPUs (AMD EPYC).", "Our DFT code, r²SCAN DFPT Γ-point phonons, permittivity and Born charges with their ground state (24 atoms, 40 k-points, further k-points of its own for the field's response): 8.4 min on 16 vCPUs (Intel Xeon).", "pydefect, finite-size charge corrections, 23 runs: 2 to 5 s each on 4 vCPUs (AMD EPYC), summing to 71 s.", "Its runs, timed or not, include those on the perfect crystal, and the semilocal search for the defect's structures."]}}